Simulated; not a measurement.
{"series": "Responses to fields and strains: Hf0.25Zr0.75O2 with 2n Gd on cation sites and n anion vacancies, in a cell of 32 formula units, stress-free", "what_changes": "the number n", "about": "These values are gathered from the members' own records, and the series may have further members that aren't given here. A pair of members is compared in the methods that have both. The methods disagree on it if two put it in opposite orders, each by more than any stated margin, and it's otherwise too close to tell if one is within that margin. Signs are counted likewise. A percentage is null where the mean size is within the margin. Agreement between methods doesn't show that they're right.", "quantities": [{"quantity": "the polar phase's mean static permittivity", "methods_and_checks": ["DFT, for one domain at 0 K, from structures that the learned potential PET-MAD proposed. Each functional has its own relaxations. Against measurements, the static permittivity of stress-free cells in r²SCAN+rVV10 had errors of −31 to +145% (8 values) in HfO2 and its alloys and −11 to +27% (6 values) in ZrO2 and its alloys."], "members": [{"member": "n = 0 (Zr24Hf8O64)", "r²SCAN+rVV10": 23.9, "r²SCAN": 24.7, "PBEsol": 25.3, "LDA": 23.6, "HSE06": 23.7}, {"member": "n = 1 (Zr23Hf7Gd2O63)", "r²SCAN+rVV10": 24.3, "r²SCAN": 25.1, "PBEsol": 25.6, "LDA": 24.1, "HSE06": 24.2}, {"member": "n = 2 (Zr21Hf7Gd4O62)", "note": "In every method the polar cell lies 38 to 42% of the way from the pure phase to the tetragonal phase, so its piezoelectric constants can be far from an undistorted one's. Of two searches for the stress-free polar phase, before any neutral vacancy was added, the less distorted cell was kept, which lay 38% of the way to another phase or variant. The other, at 43%, was 27 meV per formula unit lower in r²SCAN+rVV10. The polar phase's ions don't respond linearly to fields of ±1 MV/cm in r²SCAN+rVV10, so its linear values may hold only for much smaller ones. The polar phase's ions don't respond linearly to strains of ±0.5% in r²SCAN+rVV10, so its linear values may hold only for much smaller ones.", "r²SCAN+rVV10": 29.3, "r²SCAN": 29.9, "PBEsol": 30.8, "HSE06": 29.2}], "agreement": {"margin": 0.3, "all methods": {"on_each_member's_sign": {"agree": 3, "disagree": 0}, "on_each_pair's_order": {"agree": 2, "disagree": 0, "too_close_to_tell": 1}}, "r²SCAN against r²SCAN+rVV10": {"on_each_member's_sign": {"agree": 3, "disagree": 0}, "on_each_pair's_order": {"agree": 3, "disagree": 0}, "mean_difference": 0.733, "mean_absolute_difference_as_percent_of_the_mean_size": 2.8, "mean_absolute_difference_in_changes_between_members_as_percent_of_their_mean_size": 3.7}, "PBEsol against r²SCAN+rVV10": {"on_each_member's_sign": {"agree": 3, "disagree": 0}, "on_each_pair's_order": {"agree": 2, "disagree": 0, "too_close_to_tell": 1}, "mean_difference": 1.4, "mean_absolute_difference_as_percent_of_the_mean_size": 5.4, "mean_absolute_difference_in_changes_between_members_as_percent_of_their_mean_size": 3.7}, "HSE06 against r²SCAN+rVV10": {"on_each_member's_sign": {"agree": 3, "disagree": 0}, "on_each_pair's_order": {"agree": 3, "disagree": 0}, "mean_difference": -0.133, "mean_absolute_difference_as_percent_of_the_mean_size": 0.5, "mean_absolute_difference_in_changes_between_members_as_percent_of_their_mean_size": 1.9}, "LDA against r²SCAN+rVV10": {"on_each_member's_sign": {"agree": 2, "disagree": 0}, "on_each_pair's_order": {"agree": 1, "disagree": 0}, "mean_difference": -0.25, "mean_absolute_difference_as_percent_of_the_mean_size": 1.0, "mean_absolute_difference_in_changes_between_members_as_percent_of_their_mean_size": 25.0}}}, {"quantity": "the polar phase's e33, in C/m²", "methods_and_checks": ["DFT, for one domain at 0 K, from structures that the learned potential PET-MAD proposed. Each functional has its own relaxations. Signs are for an axis along the polarisation, as counted from the fluorite structure. This quantity wasn't checked against measurements in HfO2 or ZrO2."], "members": [{"member": "n = 0 (Zr24Hf8O64)", "r²SCAN+rVV10": -1.59, "r²SCAN": -1.43, "PBEsol": -1.5, "LDA": -1.69, "HSE06": -1.38}, {"member": "n = 1 (Zr23Hf7Gd2O63)", "r²SCAN+rVV10": -1.58, "r²SCAN": -1.38, "PBEsol": -1.45, "LDA": -1.67, "HSE06": -1.29}, {"member": "n = 2 (Zr21Hf7Gd4O62)", "note": "In every method the polar cell lies 38 to 42% of the way from the pure phase to the tetragonal phase, so its piezoelectric constants can be far from an undistorted one's. Of two searches for the stress-free polar phase, before any neutral vacancy was added, the less distorted cell was kept, which lay 38% of the way to another phase or variant. The other, at 43%, was 27 meV per formula unit lower in r²SCAN+rVV10. The polar phase's ions don't respond linearly to fields of ±1 MV/cm in r²SCAN+rVV10, so its linear values may hold only for much smaller ones. The polar phase's ions don't respond linearly to strains of ±0.5% in r²SCAN+rVV10, so its linear values may hold only for much smaller ones.", "r²SCAN": -0.76, "PBEsol": -0.79, "HSE06": -0.63}]}, {"quantity": "the polar phase's d33 with its plane clamped, in pm/V", "methods_and_checks": ["DFT, for one domain at 0 K, from structures that the learned potential PET-MAD proposed. Each functional has its own relaxations. Signs are for an axis along the polarisation, as counted from the fluorite structure. This quantity wasn't checked against measurements in HfO2 or ZrO2."], "members": [{"member": "n = 0 (Zr24Hf8O64)", "r²SCAN+rVV10": -4.15, "r²SCAN": -3.69, "PBEsol": -4.05, "LDA": -4.45, "HSE06": -3.43}, {"member": "n = 1 (Zr23Hf7Gd2O63)", "r²SCAN+rVV10": -4.38, "r²SCAN": -3.77, "PBEsol": -4.11, "LDA": -4.61, "HSE06": -3.39}, {"member": "n = 2 (Zr21Hf7Gd4O62)", "note": "In every method the polar cell lies 38 to 42% of the way from the pure phase to the tetragonal phase, so its piezoelectric constants can be far from an undistorted one's. Of two searches for the stress-free polar phase, before any neutral vacancy was added, the less distorted cell was kept, which lay 38% of the way to another phase or variant. The other, at 43%, was 27 meV per formula unit lower in r²SCAN+rVV10. The polar phase's softest strain has a modulus of 41 GPa in r²SCAN+rVV10, 27 GPa in r²SCAN, 30 GPa in PBEsol and 21 GPa in HSE06, so the constants d that involve it are uncertain. The polar phase's ions don't respond linearly to fields of ±1 MV/cm in r²SCAN+rVV10, so its linear values may hold only for much smaller ones. The polar phase's ions don't respond linearly to strains of ±0.5% in r²SCAN+rVV10, so its linear values may hold only for much smaller ones.", "r²SCAN": -2.32, "PBEsol": -2.43, "HSE06": -1.79}]}, {"quantity": "the tetragonal phase's mean static permittivity", "methods_and_checks": ["DFT, for one domain at 0 K, from structures that the learned potential PET-MAD proposed. Each functional has its own relaxations. Against measurements, the static permittivity of stress-free cells in r²SCAN+rVV10 had errors of −31 to +145% (8 values) in HfO2 and its alloys and −11 to +27% (6 values) in ZrO2 and its alloys."], "members": [{"member": "n = 0 (Zr24Hf8O64)", "r²SCAN+rVV10": 53.5, "r²SCAN": 65.2, "PBEsol": 56.6, "LDA": 42.8, "HSE06": 56.9}, {"member": "n = 1 (Zr23Hf7Gd2O63)", "r²SCAN+rVV10": 41.2, "r²SCAN": 42.6, "PBEsol": 44.1, "LDA": 41.0, "HSE06": 39.3}, {"member": "n = 2 (Zr21Hf7Gd4O62)", "note": "In r²SCAN+rVV10, r²SCAN, PBEsol and HSE06 the tetragonal cell has distorted with the cell's own period, and only 67 to 76% of the Hf and Zr that could have eight bonds keep them. That can halve its permittivity. The tetragonal phase's atoms moved further after its cell was relaxed, which leaves a stress of 0.4 GPa in LDA.", "r²SCAN+rVV10": 34.2, "r²SCAN": 35.7, "PBEsol": 35.6, "LDA": 35.4, "HSE06": 36.1}], "agreement": {"margin": 0.4, "all methods": {"on_each_member's_sign": {"agree": 3, "disagree": 0}, "on_each_pair's_order": {"agree": 3, "disagree": 0}}, "r²SCAN against r²SCAN+rVV10": {"on_each_member's_sign": {"agree": 3, "disagree": 0}, "on_each_pair's_order": {"agree": 3, "disagree": 0}, "mean_difference": 4.87, "mean_absolute_difference_as_percent_of_the_mean_size": 11.3, "mean_absolute_difference_in_changes_between_members_as_percent_of_their_mean_size": 53.4}, "PBEsol against r²SCAN+rVV10": {"on_each_member's_sign": {"agree": 3, "disagree": 0}, "on_each_pair's_order": {"agree": 3, "disagree": 0}, "mean_difference": 2.47, "mean_absolute_difference_as_percent_of_the_mean_size": 5.7, "mean_absolute_difference_in_changes_between_members_as_percent_of_their_mean_size": 8.8}, "LDA against r²SCAN+rVV10": {"on_each_member's_sign": {"agree": 3, "disagree": 0}, "on_each_pair's_order": {"agree": 3, "disagree": 0}, "mean_difference": -3.23, "mean_absolute_difference_as_percent_of_the_mean_size": 9.4, "mean_absolute_difference_in_changes_between_members_as_percent_of_their_mean_size": 61.7}, "HSE06 against r²SCAN+rVV10": {"on_each_member's_sign": {"agree": 3, "disagree": 0}, "on_each_pair's_order": {"agree": 3, "disagree": 0}, "mean_difference": 1.13, "mean_absolute_difference_as_percent_of_the_mean_size": 5.6, "mean_absolute_difference_in_changes_between_members_as_percent_of_their_mean_size": 27.5}}}, {"quantity": "the monoclinic phase's mean static permittivity", "methods_and_checks": ["DFT, for one domain at 0 K, from structures that the learned potential PET-MAD proposed. Each functional has its own relaxations. Against measurements, the static permittivity of stress-free cells in r²SCAN+rVV10 had errors of −31 to +145% (8 values) in HfO2 and its alloys and −11 to +27% (6 values) in ZrO2 and its alloys."], "members": [{"member": "n = 0 (Zr24Hf8O64)", "r²SCAN+rVV10": 19.1, "r²SCAN": 19.5, "PBEsol": 20.0, "LDA": 19.0, "HSE06": 18.7}, {"member": "n = 1 (Zr23Hf7Gd2O63)", "r²SCAN+rVV10": 18.9, "r²SCAN": 19.3, "PBEsol": 19.8, "LDA": 18.7, "HSE06": 18.6}, {"member": "n = 2 (Zr21Hf7Gd4O62)", "r²SCAN+rVV10": 19.0, "r²SCAN": 19.5, "PBEsol": 19.9, "LDA": 18.7, "HSE06": 18.8}], "agreement": {"margin": 0.2, "all methods": {"on_each_member's_sign": {"agree": 3, "disagree": 0}, "on_each_pair's_order": {"agree": 0, "disagree": 0, "too_close_to_tell": 3}}, "r²SCAN against r²SCAN+rVV10": {"on_each_member's_sign": {"agree": 3, "disagree": 0}, "on_each_pair's_order": {"agree": 0, "disagree": 0, "too_close_to_tell": 3}, "mean_difference": 0.433, "mean_absolute_difference_as_percent_of_the_mean_size": 2.3, "mean_absolute_difference_in_changes_between_members_as_percent_of_their_mean_size": null}, "PBEsol against r²SCAN+rVV10": {"on_each_member's_sign": {"agree": 3, "disagree": 0}, "on_each_pair's_order": {"agree": 0, "disagree": 0, "too_close_to_tell": 3}, "mean_difference": 0.9, "mean_absolute_difference_as_percent_of_the_mean_size": 4.7, "mean_absolute_difference_in_changes_between_members_as_percent_of_their_mean_size": null}, "LDA against r²SCAN+rVV10": {"on_each_member's_sign": {"agree": 3, "disagree": 0}, "on_each_pair's_order": {"agree": 0, "disagree": 0, "too_close_to_tell": 3}, "mean_difference": -0.2, "mean_absolute_difference_as_percent_of_the_mean_size": 1.1, "mean_absolute_difference_in_changes_between_members_as_percent_of_their_mean_size": null}, "HSE06 against r²SCAN+rVV10": {"on_each_member's_sign": {"agree": 3, "disagree": 0}, "on_each_pair's_order": {"agree": 0, "disagree": 0, "too_close_to_tell": 3}, "mean_difference": -0.3, "mean_absolute_difference_as_percent_of_the_mean_size": 1.6, "mean_absolute_difference_in_changes_between_members_as_percent_of_their_mean_size": null}}}]}